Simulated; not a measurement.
{"formula": "RaMg2H6", "space_group": "P4/mmm", "property": "electric field gradients and quadrupole couplings", "method": {"name": "r²SCAN", "program": "dft", "known_error": "In our tests on 74 crystals, 83 quadrupole couplings of various elements lay typically 10% from the measured ones, and within 25% four times in five, though small ones can be far off."}, "notes": ["The gradients are for atoms at rest. Vzz is the tensor's principal value of largest size. A coupling is the size of eQVzz/h, for the isotope's tabulated quadrupole moment Q (Stone, IAEA, INDC(NDS)-0833, 2021). A site's number counts its element's sites in the structure's order.", "We haven't compared a gradient at Ra with measurement, so the known error doesn't cover it.", "Our tests had no ²H.", "The values leave out spin–orbit coupling.", "The remaining notes are on the crystal's structure and ground state.", "Nearly all the compounds of Ra from which the hull is built are copies of like elements' compounds, so a missing competing phase is likelier than usual.", "The gap in r²SCAN is typically 20 to 30% too narrow, by our tests."], "values": {"sites": {"Ra": {"Vzz_1e21_V_per_m2": -11.1, "asymmetry": 0.0}, "Mg": {"Vzz_1e21_V_per_m2": -0.64, "asymmetry": 0.0, "Vzz_axis": "along c (towards a neighbouring H)", "isotope": "25Mg", "quadrupole_coupling_size_MHz": 3.1, "highest_NQR_line_MHz": 0.929}, "H1": {"Vzz_1e21_V_per_m2": -0.066, "asymmetry": 0.0, "isotope": "2H", "quadrupole_coupling_size_MHz": 0.0045, "highest_NQR_line_MHz": 0.0034}, "H2": {"Vzz_1e21_V_per_m2": 1.16, "asymmetry": 0.0, "isotope": "2H", "quadrupole_coupling_size_MHz": 0.08, "highest_NQR_line_MHz": 0.06}, "H3": {"Vzz_1e21_V_per_m2": 0.42, "asymmetry": 0.13, "isotope": "2H", "quadrupole_coupling_size_MHz": 0.029, "highest_NQR_line_MHz": 0.023}}}, "structure": {"cell": {"a": 3.929, "c": 8.461}, "sites": [["Ra", "1a", 0, 0, 0], ["Mg", "2h", 0.5, 0.5, 0.2878], ["H", "1c", 0.5, 0.5, 0], ["H", "1d", 0.5, 0.5, 0.5], ["H", "4i", 0, 0.5, 0.2324]], "relaxed_in": "r²SCAN", "starting_structure": "a guess, made by putting other elements into another crystal's structure, with its cell estimated from like compounds, by learned potentials and a fit to DFT's volumes"}, "ground_state": {"method": "r²SCAN", "program": "dft", "energy_above_hull_meV_per_atom": 53, "magnetic_order": "none"}, "run_times": {"this_property": ["r²SCAN single point with electric field gradients (9 atoms, 294 k-points): 9 s on 4 vCPUs (Intel Xeon)."]}}